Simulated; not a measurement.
{"step": "a step that breaks As3–H244 and Al117–F243 and forms As7–H244 and Al184–F243, which the search gave in place of As• + HF → As–F + H", "site": "a dangling bond on As, backed by two Ga and one Al", "place": "1.0 Å into the GaAs from interface 2, the lower As-terminated (001) face of GaAs under Al₂O₃", "stack": "Al₂O₃ on As-terminated GaAs(001)", "model": "The clean cell has 242 atoms and is 11.3 × 11.3 Å in the plane. It repeats 19 Å of GaAs and 12 Å of amorphous Al₂O₃, with no vacuum. The cell is a periodic stack of 19 Å of GaAs(001), at its own r²SCAN lattice in the plane, and 12 Å of amorphous Al₂O₃, of about 3.1 g/cm³. The channel's two faces have 12 As–Al and 4 As–H bonds, and 4 As–As between their own atoms. The film has just enough oxygen to close every shell. The learned potentials NEP89 and PET-MAD melted the film and cooled it over about 110 ps, with restraints that kept the faces' chosen bonds, the layers and a small dipole, and kept it from crystallising. It was chosen from several such quenches for a clean gap and a weak field in the channel, in r²SCAN. r²SCAN made and undid 24 defects in it, to let it settle, and relaxed its atoms and its period. A real interface has many local structures, and this is only one model. Its faces' As was allowed to bond to the film's metal but not to O, which sets a large dipole. Eight As atoms there are threefold. In HSE06 the film's bands, and probably its defects' levels with them, lie 1.0 eV lower against the channel than on a cation-terminated (001) face, and the barrier for electrons is 0.4 eV in place of 1.4. Measured barriers are nearer the latter.", "method": "Plane-wave PAW DFT in our DFT code, with waves that fade out about a cutoff of 510 eV and end at 561, the one k-point (¼, ¼, ¼) and 0.01 eV of Gaussian smearing. A model of springs sketched routes for this step, with its possible partners and the sides from which they meet. PET-MAD and another learned potential followed those, and proposed 4 routes. The meta-GGA r²SCAN took a single point at each one's top, and relaxed the ends of each, with all atoms free in a fixed lattice. It ran a climbing-image nudged elastic band of five inner images on 3 of them, and the one with about the lowest top is given, with a preference for the named bonds and for low ends. The screened hybrid HSE06 then relaxed that route's ends and band again. The values in the double range-separated hybrid HISS and the long-range corrected hybrid LC-ωPBE are single points on HSE06's structures. The values in r²SCAN+rVV10 and the GGA RPBE are single points on r²SCAN's structures. The periodic images of each stage's fitted dipole are removed by this study's own model of layered dielectrics. Every functional's start, top and end were solved with a search for lower electronic states. This is one step at one site of one model, and another mechanism can be lower. The energies have no vibrations, tunnelling or temperature.", "known_errors": "Against 10 measured activation energies of H₂'s reaction with dangling bonds and of the H's loss, with zero-point terms, HSE06 was 0.35 eV off on average (16% of their size). That missed our marks, but beat predicting no change between like cases. The others' mean misses were: HISS 0.36 eV (17%), r²SCAN 0.39 eV (18%). At the Si and Ge of a channel, its barriers counted from H₂ in the gas were on average 0.33 eV too low (21%), and its energies to free an H atom 0.48 eV too high (18%). Some of the measured barriers count from H₂ dissolved in the oxide, which could move that first error by 0.1 eV (6%) either way. Those are all in Si, SiGe, SiC or SiO₂, and no other material's, passivant's or step's energy was checked. In 162 cases drawn at random, a wider search from another seed found a top over 0.1 eV lower in r²SCAN for 11, by up to 1.05 eV (65% of its barrier). In 124 cases, VASP's r²SCAN barrier on the same structures differed by 0.01 eV on average (0.9%). A site alone was relaxed once from the clean stack's structure, with no search for lower forms. ", "notes": ["The path was begun for the named step, so a more direct one between these ends can be much lower.", "In HSE06 and r²SCAN the step between the relaxed ends differs from its name, as F243–H244 is parted at both ends and As3–F243 is parted at both ends.", "In HSE06 and r²SCAN the H that is given off ends bonded to As7, and not as a free atom.", "In HSE06 and r²SCAN the program warned that an end may lie above its minimum, which would make the barrier from it too low.", "In HSE06 the path passes a well of at least 0.57 eV, so it is more than one step, and only one of its tops was climbed.", "In r²SCAN the path passes a well of at least 0.67 eV, so it is more than one step, and only one of its tops was climbed."], "conventions": "The reaction energy is the end's less the start's. Each is this route's own local minimum, with the reactants or the products side by side, and their lowest form can lie well under it. Atoms keep their numbers in the clean stack, but for added ones and the site's own H, which follow those, and z runs across the layers. Each near atom is given in one periodic image, so a bond may cross the cell's edge. An IAO charge is an atom's charge in our DFT code's intrinsic atomic orbitals.", "bonds_in_HSE06": {"broken": ["As3–H244", "Al117–F243"], "formed": ["As7–H244", "Al184–F243"]}, "reverse_barrier_eV": {"HSE06": 0.86, "HISS": 0.76, "LC-ωPBE": 0.53, "r²SCAN": 0.82, "r²SCAN+rVV10": 0.84, "RPBE": 0.87}, "agreement_of_the_functionals": {"spread_of_the_barrier": "0.13 eV, or 7% of HSE06's barrier", "all_give_the_reaction_energy_one_sign": true}, "paths": {"HSE06": {"distance_along_it_angstrom": [0.0, 1.85, 4.13, 7.75, 9.63, 12.13, 14.51], "uncorrected_energy_eV": [0.0, 0.56, 0.68, 0.11, 0.27, 1.99, 1.09], "lengths_angstrom": {"As3–F243": [3.99, 3.32, 3.24, 3.26, 3.47, 3.24, 2.54], "As3–H244": [1.54, 1.53, 2.13, 4.02, 4.64, 5.13, 5.4], "As7–H244": [4.84, 3.57, 4.89, 2.15, 1.51, 1.52, 1.52], "Al117–F243": [1.7, 1.7, 1.7, 1.7, 1.71, 2.35, 3.82], "Al184–F243": [3.56, 3.53, 3.51, 3.53, 3.56, 1.72], "F243–H244": [2.83, 2.33, 3.61, 2.48, 2.37, 3.35, 4.26]}}, "r²SCAN": {"distance_along_it_angstrom": [0.0, 1.81, 3.22, 5.46, 7.63, 9.93, 12.28], "uncorrected_energy_eV": [0.0, 0.67, 0.94, 0.27, 0.27, 1.98, 1.12], "lengths_angstrom": {"As3–F243": [3.98, 3.33, 3.22, 3.26, 3.49, 3.21, 2.53], "As3–H244": [1.54, 1.53, 1.82, 3.68, 4.66, 5.13, 5.4], "As7–H244": [4.86, 3.52, 3.87, 2.41, 1.51, 1.52, 1.52], "Al117–F243": [1.71, 1.71, 1.71, 1.7, 1.71, 2.37, 3.81], "Al184–F243": [3.56, 3.55, 3.51, 3.52, 3.52, 1.73], "F243–H244": [2.83, 2.17, 2.55, 2.47, 2.37, 3.34, 4.25]}}}, "hydrogen's_vibrations_in_r²SCAN": {"moving_atoms_with_all_others_held": ["H244"], "harmonic_modes_per_cm": {"start": [542, 585, 2019], "top": [555, 612, 2114], "end": [545, 599, 2086]}, "note": "The top's unstable mode needs atoms that are held here, so it isn't among these, and the top's zero-point term keeps a mode too many.", "zero_point_energy_to_add_eV": {"barrier": {"H": 0.008, "D": 0.006}, "reverse_barrier": {"H": 0.003, "D": 0.002}, "reaction_energy": {"H": 0.005, "D": 0.004}}}, "electrons_in_HSE06": {"gap of GaAs, eV": 1.25, "start": {"iao_charges": {"F243": -0.6, "H244": -0.02, "As3": -0.12}, "hirshfeld_spins": {"As6": 0.75}, "localised orbitals over the valence edge of GaAs": [{"eV": 0.82, "spin": "down", "filling": 0.0, "largest_shares": {"As6": 0.58}}]}, "top": {"iao_charges": {"F243": -0.57, "H244": -0.01, "As3": -0.14}, "hirshfeld_spins": {"As3": 0.67}, "localised orbitals over the valence edge of GaAs": [{"eV": 0.88, "spin": "down", "filling": 0.0, "largest_shares": {"As3": 0.51}}]}, "end": {"iao_charges": {"F243": -0.59, "H244": -0.02, "As3": -0.08}, "hirshfeld_spins": {"As3": 0.61}, "localised orbitals over the valence edge of GaAs": [{"eV": -0.06, "spin": "up", "filling": 1.0, "largest_shares": {"As3": 0.43, "F243": 0.07}}, {"eV": 1.5, "spin": "down", "filling": 0.0, "largest_shares": {"As3": 0.25, "As4": 0.05, "As8": 0.04}}]}}, "ends_in_HSE06": {"start": [{"atom": "F243", "bonds_angstrom": {"Al117": 1.702}}, {"atom": "H244", "bonds_angstrom": {"As3": 1.538}}, {"atom": "As3", "bonds_angstrom": {"H244": 1.538, "Ga11": 2.424, "Ga12": 2.45}, "bond_angles_degrees": [96.2, 96.3, 103.9]}], "end": [{"atom": "F243", "bonds_angstrom": {"Al184": 1.724}}, {"atom": "H244", "bonds_angstrom": {"As7": 1.522}}, {"atom": "As3", "bonds_angstrom": {"Ga11": 2.411, "Ga12": 2.438}, "bond_angles_degrees": [99.9]}]}, "near_atoms_in_HSE06_angstrom": {"start": {"H244": [3.81, -1.82, -0.57], "As7": [-0.81, -0.57, 0.16], "Al211": [0.68, 2.01, -1.68], "As8": [2.08, 2.04, 0.35], "Ga15": [-2.43, 0.23, 1.73], "Al185": [-2.0, -1.09, -1.89], "O233": [-0.76, -0.95, -3.19], "Ga16": [0.29, -2.5, 1.27], "O198": [-1.0, 1.84, -2.42], "F243": [1.2, -1.26, -1.52], "O150": [1.29, 0.97, -3.07], "Al169": [-0.41, 0.7, -3.66], "Ga11": [3.2, 0.14, 1.64], "Al117": [0.82, -1.93, -3.04], "O202": [0.49, -3.71, -2.74], "As6": [1.88, -3.98, -0.07], "O215": [2.59, -2.29, -3.24], "As3": [4.81, -0.9, 0.14], "O208": [4.26, -0.15, -2.98], "Al184": [4.36, -2.05], "Al180": [2.44, -4.15, -2.8], "Al221": [-5.16, 0.0, -2.81], "O125": [-5.19, -1.84, -2.56], "Ga12": [-5.48, -2.63, 1.51], "O196": [4.32, -3.84, -2.54]}, "top, those over 0.1 Å from the start": {"H244": [0.0, 0.0, 0.0], "As7": [-1.04, -1.07, 0.27], "Al211": [0.82, 2.27, -1.74], "Al185": [-2.07, -1.1], "O233": [-0.57, -0.85, -2.94], "Ga16": [0.46, -2.81, 1.36], "O198": [-0.89, -2.33], "F243": [2.58, -1.29, -1.71], "O150": [1.35, 1.09, -3.01], "Al169": [-0.33, 0.78, -3.56], "Al117": [0.84, -2.1, -3.05], "O202": [0.06, -3.42, -2.31], "As6": [1.45, -4.6, -0.03], "O215": [2.46, -2.9, -3.28], "As3": [5.08, -0.71, 0.28], "O208": [4.24, 0.02, -3.05], "Al184": [4.07, -2.8], "Al180": [2.76, -4.22, -2.07], "Al221": [-5.23, 0.07, -2.86], "O125": [-5.37, -1.71, -2.54], "O196": [4.52, -3.77, -2.25]}, "end, those over 0.1 Å from the start": {"H244": [0.01, 0.02, -0.05], "As7": [-1.06, 0.27], "Al211": [0.8, 2.17, -1.71], "Ga15": [-2.4, 0.26, 1.83], "O233": [-0.65, -0.9, -3.01], "Ga16": [0.54, -2.86, 1.28], "O198": [-0.91, 1.89, -2.33], "F243": [3.74, -1.8, -1.04], "Al169": [-0.37, 0.75, -3.58], "Ga11": [3.4, 0.13], "Al117": [0.66, -2.07, -3.28], "O202": [0.3, -3.66, -2.7], "As6": [1.49, -4.56, -0.22], "O215": [2.39, -2.21, -3.16], "As3": [5.38, -0.47, 0.37], "O208": [4.25, -0.05, -2.97], "Al184": [4.21, -2.69], "Al180": [2.49, -4.16, -2.62], "Ga12": [-5.38, -2.56, 1.48]}}, "other_routes_in_r²SCAN": ["Its top lies 0.49 eV over the given one's, and in it F243–H244 doesn't change as named.", "Its top lies 0.27 eV over the given one's, and in it As3–As6 also breaks."], "run_times": ["r²SCAN relaxation in our DFT code (242 atoms): 146 s on 16 vCPUs (AMD EPYC).", "r²SCAN single point with a search for lower states in our DFT code, 6 runs (241 to 243 atoms): 100 to 506 s each on 32 vCPUs (AMD EPYC, Intel Xeon).", "sketches of the reaction's routes from a model of springs: 4 s on 2 vCPUs (AMD EPYC).", "searches for saddles and their ends with a learned potential, and not DFT (243 atoms): 60 s on one shared H100.", "r²SCAN single point in our DFT code, 4 runs (243 atoms): 172 to 241 s each on 16 vCPUs (AMD EPYC 9755, Intel Xeon 6975P-C, Intel Xeon Platinum 8488C).", "r²SCAN relaxation of a reaction's end in our DFT code, 10 runs (241 to 243 atoms): 370 to 1,319 s each on 16 vCPUs (AMD EPYC 9755, Intel Xeon).", "search of the reaction's routes with the learned potential PET-MAD (243 atoms): 999 s on 16 vCPUs (AMD EPYC).", "r²SCAN elastic band in our DFT code, 3 runs (243 atoms): 3,351 to 7,891 s each on 32 vCPUs (Intel Xeon).", "HSE06 relaxation in our DFT code (242 atoms): 32 s on one H200.", "HSE06 single point with a search for lower states in our DFT code (242 atoms): 48 s on one H200.", "HSE06 relaxation of a reaction's end in our DFT code, 2 runs (241 to 243 atoms): 879 to 1,518 s each on 32 vCPUs (AMD EPYC, AMD EPYC 9755).", "HSE06 relaxation of a reaction's end in our DFT code, 2 runs (242 to 243 atoms): 29 to 33 s each on one H100.", "HSE06 elastic band in our DFT code (243 atoms): 540 s on one H100.", "HSE06 single point with a search for lower states in our DFT code, 4 runs (242 to 243 atoms): 47 to 53 s each on one H100.", "HSE06 single point with a search for lower states in our DFT code (241 atoms): 2,234 s on 32 vCPUs (AMD EPYC).", "HISS single point with a search for lower states in our DFT code, 4 runs (242 to 243 atoms): 63 to 65 s each on one H100.", "HISS single point with a search for lower states in our DFT code (242 atoms): 74 s on one H200.", "HISS single point with a search for lower states in our DFT code (241 atoms): 2,384 s on 32 vCPUs (Intel Xeon).", "RPBE single point with a search for lower states in our DFT code, 6 runs (241 to 243 atoms): 99 to 483 s each on 32 vCPUs (AMD EPYC, AMD EPYC 9755, Intel Xeon).", "r²SCAN+rVV10 single point with a search for lower states in our DFT code, 6 runs (241 to 243 atoms): 139 to 630 s each on 32 vCPUs (AMD EPYC, AMD EPYC 9755, Intel Xeon).", "LC-ωPBE single point with a search for lower states in our DFT code, 4 runs (242 to 243 atoms): 104 to 119 s each on one H100.", "LC-ωPBE single point with a search for lower states in our DFT code (242 atoms): 105 s on one H200.", "LC-ωPBE single point with a search for lower states in our DFT code (241 atoms): 11,595 s on 32 vCPUs (Intel Xeon).", "r²SCAN displacements of hydrogen in our DFT code, 3 runs (243 atoms): 638 to 1,220 s each on 16 vCPUs (AMD EPYC 9755, Intel Xeon)."]}